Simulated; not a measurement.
{"material": "amorphous SiO₂/largely crystalline HfO₂ with an oxide layer of 75% V and 25% Ca", "family": "dipole layers between amorphous silica and largely crystalline hafnia", "design": {"dopant": "Ca", "codopant": "V", "share": 75}, "added_cations_1e14_per_cm2": {"Ca": 1.81, "V": 5.44}, "method": "Learned potentials made this structure. NEP89 quenched the two films, and PET-MAD relaxed them, and then, with every mass set to 25 u, melted the middle of the stack at 5000 K, held it at 3200 K for 4.5 ps, cooled it to 1400 K in 9 ps and then to 100 K, and relaxed it. r²SCAN at 500 eV (PAW, Γ point, dipole correction) then relaxed it for up to 12 steps, towards 0.12 eV/Å. Atoms tagged 0 stayed where the potentials put them, and those tagged 2 moved as one body. The undoped stacks' and crystalline oxides' values were calculated beforehand in the DFT code, with the same PAW files. A threshold shift is the vacuum step of a blank, which is the same stack with a layer of HfO₂, less this stack's.", "check_against_measurements": "This method missed its check: for six elements, differences between mean shifts were 0.32 V off, where 0.25 was allowed and predicting no change gives 0.44. That supports a large change's direction, and not its size. The other quantities are unchecked. No measured shift was compared for Ca. No measured shift was compared for V.", "limits": "There is no silicon channel, gate metal or fixed charge, and the layer was put at the interface by hand. The potentials have no explicit long-range electrostatics. PET-MAD's energies favour large dipoles more than r²SCAN's do, so it probably exaggerates differences between layers. The slab's free faces can set its gap. The melt's height is fixed by an assumed volume for each oxide, which the added thickness mostly repeats.", "note": "This is one small glass. Its step scatters from glass to glass by 0.6 to 1.2 V, depending on the layer, so only the mean of many is a prediction. A state's shares are as the DFT code divides it among the atoms, and another division would give other shares.", "zero_of_the_shifts": "The blank only adds HfO₂ to HfO₂, which should shift nothing, yet its vacuum step lies 0.26 ± 0.05 V from that of the stack with no layer, for an unknown cause. So the zero of these shifts is unsure by about that much, and those from the blank were mostly more negative than the measured ones.", "threshold_shift_of_all_cells_V": {"mean": -0.392, "standard_error": 0.072, "cells": 125, "mean_from_the_stack_with_no_layer": -0.116}, "left_out_of_the_mean_because": "the gap was under 0.2 eV", "r2SCAN": {"vacuum_step_hafnia_less_silica_eV": -2.263, "slab_gap_eV": 0.043, "highest_filled_state_shares": {"O": 0.93, "Si": 0.05, "Hf": 0.0, "V": 0.01, "Ca": 0.0}, "lowest_empty_state_shares": {"O": 0.27, "Si": 0.02, "Hf": 0.0, "V": 0.71, "Ca": 0.0}, "threshold_shift_V": 0.987, "largest_force_left_eV_per_angstrom": 0.115, "dopants": {"Ca": {"effective_coordination_number": 4.82, "oxygen_bond_angstrom": 2.312, "share_of_its_oxygens_on_Si": 0.45, "share_of_its_oxygens_on_Hf": 0.36}, "V": {"effective_coordination_number": 3.75, "oxygen_bond_angstrom": 1.722, "share_of_its_oxygens_on_Si": 0.36, "share_of_its_oxygens_on_Hf": 0.36}}, "Si_O_Si_bridges": 43, "oxygens_on_one_Si": 10, "O_O_bonds": 0}, "structure_from_the_learned_potentials": {"cell_angstrom": [10.5, 10.5, 30.0], "elements": "O O O O O O Si O Si Si Si O O O O O Si Si Si O O O O O O Si Si Si O O O Si O O O O Si O O O O Si O O O O Si Si O O Si Si O O Si O O O O O Si Si Si Si O O O Si O O O Si O O Hf O O Hf Hf Hf O O O Hf O O O O Hf O O O Hf O O Hf O O O O Hf O Hf O O Hf O O O O O O Hf Hf Hf O Hf Hf O O O Hf Hf O Hf O O O Hf O Hf O O O O O O O O Hf Hf O O Hf V Ca O O O O V Ca O O V V V O O O O O V O O O O O O", "tags": "0100011001001011101011011001110111101000011011110111000011000001101010102222111211211221221221212221112212222111221111111222111212112121212222111111111111111111111111111", "positions_angstrom": [[2.609, 7.785, 8.419], [2.274, 4.223, 10.073], [5.663, 5.964, 8.636], [4.306, 8.141, 6.471], [8.296, 1.01, 6.308], [6.988, 6.737, 12.517], [9.773, 0.833, 12.363], [8.242, 5.737, 7.631], [5.286, 4.387, 8.57], [9.483, 3.698, 11.812], [10.488, 8.053, 6.585], [6.395, 3.799, 7.561], [0.574, 1.317, 13.287], [2.153, 3.563, 5.851], [5.028, 3.985, 10.132], [1.474, 9.955, 9.174], [0.479, 2.726, 14.17], [8.825, 5.439, 6.145], [1.297, 8.361, 9.113], [3.838, 4.085, 7.908], [5.491, 0.243, 10.741], [3.976, 0.426, 13.012], [0.274, 1.742, 6.141], [8.964, 2.164, 11.952], [1.969, 6.891, 12.598], [6.728, 1.001, 6.638], [0.624, 3.317, 6.385], [3.479, 7.19, 12.014], [7.784, 6.725, 9.979], [3.931, 1.631, 9.074], [6.477, 1.127, 8.266], [5.137, 0.636, 9.148], [10.497, 3.88, 13.123], [1.818, 9.895, 18.901], [3.77, 6.187, 10.796], [6.797, 8.0, 7.655], [0.964, 3.494, 9.505], [1.538, 8.068, 6.067], [9.853, 0.628, 8.336], [2.889, 5.972, 6.396], [6.051, 10.086, 6.214], [0.538, 7.461, 12.057], [1.069, 1.936, 9.87], [4.785, 4.361, 5.491], [10.162, 0.07, 10.997], [9.654, 6.633, 11.944], [9.465, 9.057, 14.115], [0.367, 0.537, 9.58], [9.567, 6.902, 5.847], [10.238, 4.046, 10.431], [4.75, 10.048, 11.976], [8.133, 6.214, 11.475], [9.976, 4.324, 5.815], [4.895, 9.647, 8.536], [7.15, 6.618, 8.448], [6.222, 2.207, 5.654], [1.922, 2.711, 14.911], [0.968, 7.91, 10.6], [7.487, 4.775, 5.382], [0.604, 3.731, 7.94], [3.409, 4.463, 6.374], [5.507, 8.925, 7.217], [6.265, 3.812, 5.94], [3.664, 4.557, 10.791], [0.438, 7.608, 17.726], [0.049, 7.833, 8.237], [10.052, 8.904, 15.611], [2.859, 7.511, 6.836], [8.155, 4.614, 11.767], [9.984, 9.557, 6.236], [6.043, 9.288, 12.829], [9.77, 0.587, 6.729], [8.869, 3.656, 22.604], [1.876, 8.907, 22.611], [7.119, 10.321, 23.089], [3.619, 1.261, 24.618], [7.126, 7.582, 20.894], [3.624, 0.709, 19.23], [1.972, 3.397, 20.49], [5.371, 2.408, 24.192], [2.252, 9.228, 16.105], [3.773, 2.182, 20.659], [3.624, 8.952, 24.569], [0.231, 0.936, 19.172], [5.636, 8.034, 15.206], [1.872, 6.185, 22.801], [7.122, 6.512, 24.613], [0.25, 4.885, 20.999], [7.121, 5.07, 23.088], [1.872, 3.657, 22.607], [8.978, 5.279, 19.169], [5.374, 3.654, 22.605], [3.62, 10.32, 23.093], [6.963, 10.092, 20.885], [8.871, 8.905, 22.607], [7.092, 6.225, 19.386], [0.122, 6.511, 24.616], [5.369, 0.933, 22.804], [7.121, 1.262, 24.614], [0.251, 0.257, 17.185], [0.359, 6.193, 19.344], [10.45, 7.676, 20.631], [8.87, 2.408, 24.189], [3.622, 3.703, 24.563], [3.597, 9.906, 20.929], [1.873, 7.656, 24.193], [1.871, 0.935, 22.803], [0.12, 1.263, 24.616], [3.623, 6.51, 24.614], [9.829, 2.815, 18.281], [4.808, 3.871, 14.88], [3.604, 4.744, 20.874], [0.121, 10.322, 23.092], [3.621, 5.07, 23.087], [8.711, 8.967, 20.406], [3.705, 6.768, 17.222], [5.593, 3.256, 20.414], [3.658, 5.618, 18.868], [7.153, 4.769, 20.987], [2.621, 5.153, 14.722], [6.672, 6.733, 17.397], [5.372, 7.657, 24.189], [1.871, 2.408, 24.191], [0.12, 8.953, 24.567], [5.458, 8.794, 20.54], [5.119, 7.115, 19.433], [5.496, 1.545, 18.945], [8.871, 0.932, 22.801], [1.704, 8.738, 20.549], [5.369, 8.905, 22.604], [5.159, 7.971, 17.287], [8.442, 7.855, 18.813], [5.372, 6.182, 22.799], [0.111, 2.359, 20.664], [7.118, 8.954, 24.564], [8.732, 0.266, 19.102], [7.121, 3.705, 24.565], [7.47, 2.425, 20.03], [0.118, 3.704, 24.562], [0.121, 5.072, 23.089], [8.872, 7.657, 24.192], [8.872, 6.184, 22.802], [0.092, 10.154, 20.867], [9.0, 3.65, 20.454], [7.194, 1.03, 18.39], [2.6, 0.442, 14.582], [6.783, 10.227, 17.525], [3.601, 4.131, 12.381], [2.014, 1.939, 18.941], [9.87, 2.515, 15.339], [0.839, 9.176, 16.937], [8.754, 7.179, 16.68], [0.175, 8.617, 13.134], [8.936, 10.428, 13.43], [9.049, 3.119, 16.784], [3.948, 5.004, 13.863], [6.454, 7.939, 13.726], [8.856, 4.716, 16.522], [3.832, 1.616, 16.33], [4.697, 9.473, 18.67], [8.135, 8.128, 14.34], [4.454, 6.671, 13.281], [3.462, 3.166, 15.923], [7.554, 2.215, 17.109], [3.851, 8.695, 11.611], [3.48, 4.018, 17.307], [1.739, 4.735, 18.941], [2.342, 7.066, 19.766], [5.52, 4.619, 18.993]]}, "structure_after_r2SCAN": {"cell_angstrom": [10.5, 10.5, 30.0], "elements": "O O O O O O Si O Si Si Si O O O O O Si Si Si O O O O O O Si Si Si O O O Si O O O O Si O O O O Si O O O O Si Si O O Si Si O O Si O O O O O Si Si Si Si O O O Si O O O Si O O Hf O O Hf Hf Hf O O O Hf O O O O Hf O O O Hf O O Hf O O O O Hf O Hf O O Hf O O O O O O Hf Hf Hf O Hf Hf O O O Hf Hf O Hf O O O Hf O Hf O O O O O O O O Hf Hf O O Hf V Ca O O O O V Ca O O V V V O O O O O V O O O O O O", "tags": "0100011001001011101011011001110111101000011011110111000011000001101010102222111211211221221221212221112212222111221111111222111212112121212222111111111111111111111111111", "positions_angstrom": [[2.609, 7.785, 8.419], [2.279, 4.261, 10.088], [5.663, 5.964, 8.636], [4.306, 8.141, 6.471], [8.296, 1.01, 6.308], [6.952, 6.801, 12.477], [9.747, 0.939, 12.277], [8.242, 5.737, 7.631], [5.286, 4.387, 8.57], [9.484, 3.803, 11.72], [10.488, 8.053, 6.585], [6.395, 3.799, 7.561], [0.545, 1.442, 13.208], [2.153, 3.563, 5.851], [5.02, 4.039, 10.15], [1.487, 9.975, 9.166], [0.42, 2.859, 14.077], [8.825, 5.439, 6.145], [1.301, 8.38, 9.1], [3.838, 4.085, 7.908], [5.426, 0.337, 10.684], [4.11, 0.521, 13.051], [0.274, 1.742, 6.141], [8.963, 2.273, 11.854], [1.939, 6.998, 12.654], [6.728, 1.001, 6.638], [0.624, 3.317, 6.385], [3.453, 7.26, 12.062], [7.792, 6.79, 9.961], [3.898, 1.651, 8.935], [6.477, 1.127, 8.266], [5.091, 0.671, 9.086], [10.514, 4.012, 13.01], [1.672, 10.265, 18.609], [3.728, 6.265, 10.829], [6.797, 8.0, 7.655], [0.984, 3.527, 9.494], [1.538, 8.068, 6.067], [9.853, 0.628, 8.336], [2.889, 5.972, 6.396], [6.051, 10.086, 6.214], [0.527, 7.562, 12.056], [1.064, 1.972, 9.889], [4.785, 4.361, 5.491], [10.154, 0.113, 10.963], [9.63, 6.748, 11.956], [9.434, 9.226, 14.033], [0.385, 0.566, 9.56], [9.567, 6.902, 5.847], [10.24, 4.139, 10.35], [4.789, 10.134, 11.954], [8.128, 6.303, 11.459], [9.976, 4.324, 5.815], [4.895, 9.647, 8.536], [7.15, 6.618, 8.448], [6.222, 2.207, 5.654], [1.835, 2.839, 14.872], [1.002, 7.928, 10.593], [7.487, 4.775, 5.382], [0.604, 3.731, 7.94], [3.409, 4.463, 6.374], [5.507, 8.925, 7.217], [6.265, 3.812, 5.94], [3.66, 4.633, 10.797], [0.457, 7.954, 17.55], [0.049, 7.833, 8.237], [10.002, 9.164, 15.524], [2.859, 7.511, 6.836], [8.155, 4.705, 11.72], [9.984, 9.557, 6.236], [6.184, 9.406, 12.628], [9.77, 0.587, 6.729], [8.75, 4.073, 22.348], [1.757, 9.324, 22.355], [7.0, 10.737, 22.833], [3.5, 1.678, 24.362], [7.017, 8.037, 20.607], [3.498, 1.162, 18.812], [1.834, 3.808, 20.228], [5.252, 2.824, 23.936], [2.231, 9.528, 15.947], [3.637, 2.63, 20.311], [3.506, 9.369, 24.313], [0.108, 1.323, 18.907], [5.547, 8.372, 15.01], [1.753, 6.602, 22.545], [7.003, 6.928, 24.357], [0.097, 5.286, 20.766], [7.002, 5.487, 22.832], [1.753, 4.074, 22.35], [8.866, 5.608, 18.873], [5.255, 4.071, 22.349], [3.501, 10.736, 22.836], [6.842, 10.523, 20.6], [8.752, 9.322, 22.351], [6.991, 6.622, 19.159], [0.004, 6.928, 24.359], [5.251, 1.35, 22.547], [7.002, 1.679, 24.358], [0.182, 0.627, 16.917], [0.182, 6.639, 19.174], [10.39, 8.095, 20.498], [8.751, 2.825, 23.933], [3.503, 4.119, 24.307], [3.477, 10.344, 20.664], [1.754, 8.073, 23.937], [1.752, 1.351, 22.547], [0.002, 1.679, 24.36], [3.504, 6.926, 24.358], [9.665, 3.15, 18.021], [4.696, 3.843, 14.946], [3.486, 5.16, 20.65], [0.002, 10.738, 22.836], [3.502, 5.487, 22.831], [8.639, 9.34, 20.176], [3.666, 7.068, 16.971], [5.474, 3.647, 20.165], [3.529, 6.053, 18.681], [7.046, 5.177, 20.735], [2.571, 5.223, 14.699], [6.632, 7.181, 17.206], [5.253, 8.074, 23.933], [1.752, 2.824, 23.935], [0.001, 9.37, 24.311], [5.32, 9.258, 20.267], [5.02, 7.532, 19.208], [5.408, 1.907, 18.74], [8.752, 1.348, 22.545], [1.639, 9.17, 20.312], [5.25, 9.322, 22.348], [5.061, 8.35, 17.051], [8.552, 8.11, 18.647], [5.253, 6.599, 22.543], [-0.019, 2.76, 20.403], [7.0, 9.37, 24.308], [8.655, 0.592, 18.889], [7.002, 4.121, 24.309], [7.361, 2.797, 19.81], [-0.001, 4.121, 24.306], [0.002, 5.489, 22.832], [8.753, 8.074, 23.936], [8.753, 6.601, 22.545], [0.016, 10.569, 20.627], [8.878, 4.028, 20.199], [7.072, 1.312, 18.237], [2.534, 0.623, 14.397], [6.67, 10.456, 17.448], [3.6, 4.207, 12.398], [1.833, 2.359, 18.686], [9.736, 2.71, 15.169], [0.834, 9.537, 16.809], [8.753, 7.374, 16.496], [0.157, 8.77, 13.076], [8.877, 10.572, 13.339], [8.846, 3.366, 16.54], [3.931, 5.046, 13.89], [6.468, 8.092, 13.613], [8.587, 4.943, 16.239], [3.567, 1.744, 16.574], [4.485, 9.859, 18.388], [8.142, 8.24, 14.253], [4.429, 6.693, 13.309], [3.308, 3.307, 15.974], [7.392, 2.416, 16.876], [3.85, 8.773, 11.712], [3.334, 4.283, 17.254], [1.589, 5.187, 18.73], [2.262, 7.486, 19.585], [5.408, 5.022, 18.761]]}, "run_times": ["melt and quench of 2 cells with the learned potential PET-MAD, 64 runs (169 atoms): 3,159 to 12,857 s each on 4 vCPUs (AMD EPYC, Intel Xeon).", "r²SCAN relaxation, 128 runs (169 atoms): 112 to 1,063 s each on 16 vCPUs (AMD EPYC, Intel Xeon).", "HSE06 single point, 4 runs (169 atoms): 953 to 1,256 s each on 16 vCPUs (AMD EPYC, Intel Xeon)."]}